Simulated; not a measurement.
{"material": "amorphous Al₄₀Si₃₀Mg₂₃P₇ oxide", "nominal_atomic_percent": {"Al": 15.36, "Mg": 8.83, "O": 61.61, "P": 2.69, "Si": 11.52}, "how_its_cells_were_made": "The learned potential PET-MAD-S 1.6 cooled 6 melts of about 100 atoms (starting temperature 3500 to 4000 K) at 76 to 89 K/ps, with its pressure corrected to DFT's, to 45% of their starting temperature, and then to 300 K in a few ps. VASP, in r²SCAN+rVV10 without spin, then relaxed each glass's atoms and volume at 0 K. Springs kept the hot anions from pairing. So fast a quench leaves more disorder than a real glass has, and the composition may really crystallise or unmix.", "cell": "Number 3 of 6. One cell's values scatter about the glass's.", "atoms_in_the_cell": {"Al": 15, "Mg": 9, "O": 63, "P": 3, "Si": 12}, "structure": {"method": "A learned potential's quench, last relaxed in r²SCAN+rVV10 by our DFT code.", "cubic_cell_side_angstrom": 10.739, "positions_angstrom": {"Al": [[7.07, 5.73, 1.59], [4.27, 4.74, 2.42], [10.63, 7.41, 7.74], [2.14, 9.08, 0.19], [3.52, 0.08, 8.73], [7.02, 8.63, 0.95], [2.15, 0.53, 5.78], [6.73, 3.16, 6.57], [10.14, 1.62, 9.66], [10.67, 8.74, 5.39], [10.28, 10.59, 0.8], [7.36, 5.79, 4.59], [4.18, 6.09, 5.44], [1.79, 5.63, 0.46], [0.82, 2.76, 1.52]], "Mg": [[5.76, 2.45, 1.49], [3.44, 7.36, 2.7], [2.34, 3.42, 9.52], [9.1, 10.27, 8.1], [8.37, 6.3, 9.53], [10.04, 5.58, 2.74], [0.26, 3.08, 4.58], [2.64, 8.73, 6.43], [5.01, 5.76, 10.61]], "O": [[5.93, 10.02, 5.23], [10.11, 3.76, 1.81], [3.69, 1.84, 9.06], [4.97, 9.83, 8.97], [0.58, 4.96, 4.1], [3.31, 1.28, 4.72], [0.99, 1.82, 6.07], [2.27, 7.42, 10.41], [7.54, 9.12, 2.71], [6.13, 7.09, 1.07], [2.31, 10.31, 9.81], [6.7, 1.46, 3.64], [7.66, 3.02, 2.03], [1.91, 7.21, 3.8], [6.1, 8.02, 7.65], [8.05, 5.71, 2.99], [6.58, 7.36, 4.73], [8.27, 5.08, 0.43], [8.76, 7.86, 0.87], [7.21, 10.21, 7.87], [8.98, 2.71, 10.35], [5.52, 2.93, 7.82], [3.23, 8.99, 1.51], [9.48, 10.64, 2.36], [0.39, 7.06, 5.84], [9.97, 8.9, 7.02], [1.6, 2.2, 3.0], [9.17, 2.65, 4.22], [9.6, 5.95, 7.96], [5.87, 2.22, 10.29], [9.67, 1.39, 7.82], [0.79, 2.55, 8.76], [4.5, 5.8, 3.76], [2.57, 5.58, 5.83], [10.42, 3.81, 6.6], [3.04, 10.55, 7.1], [1.79, 3.85, 0.62], [7.94, 4.02, 7.4], [4.11, 3.04, 2.74], [3.9, 0.64, 2.26], [3.34, 5.82, 1.35], [7.08, 8.69, 9.84], [6.84, 3.91, 4.71], [1.34, 9.77, 5.31], [4.28, 4.08, 9.68], [8.41, 10.5, 4.63], [10.22, 7.61, 9.53], [5.71, 4.57, 1.43], [9.76, 8.63, 3.87], [9.57, 10.68, 9.97], [6.48, 5.9, 9.15], [5.41, 5.62, 6.62], [8.79, 5.69, 5.52], [0.26, 6.39, 1.1], [0.45, 9.05, 0.83], [1.74, 7.66, 7.85], [4.11, 6.71, 8.72], [5.77, 9.95, 1.09], [4.76, 8.86, 3.32], [1.86, 5.35, 9.32], [4.22, 7.91, 5.62], [0.38, 1.37, 0.56], [7.08, 1.54, 6.14]], "P": [[8.78, 9.68, 3.34], [6.34, 9.26, 8.62], [4.96, 2.78, 9.22]], "Si": [[6.95, 0.49, 4.97], [0.09, 2.38, 7.3], [2.5, 6.77, 8.94], [1.38, 6.15, 4.86], [4.49, 9.87, 2.02], [8.77, 3.59, 0.89], [3.19, 1.78, 3.22], [7.7, 2.81, 3.72], [5.59, 6.49, 7.98], [10.27, 7.71, 0.39], [5.5, 8.53, 4.76], [9.16, 4.87, 6.83]]}}, "density": {"method": "The volume that VASP's r²SCAN+rVV10 gave after the learned potential's quench.", "known_error": "It was 4% from the measured density (root mean square) in 45 oxide glasses and dense films.", "g_per_cm3": 2.76}, "thermal_conductivity": {"method": "Calculated by the harmonic theory of Allen and Feldman, in r²SCAN+rVV10 without spin, by our plane-wave PAW DFT code. That relaxed the cell's atoms again at its volume, to 0.003 eV/Å, and found its force constants by perturbation theory, at 500 eV and Γ. They were interpolated to 4×4×4 wavevectors, with the long-ranged forces of the Born charges. A mode's diffusivity sums its couplings to the others by the heat flux, and we gave that sum's delta function a Gaussian's standard deviation of 1.4 meV, which is four spacings of the lower half of the modes. The modes have Bose–Einstein statistics, and the structure is frozen at every temperature. Anharmonicity, the long free paths of sound waves, any electrons' heat and a film's interfaces are left out.", "known_error": "It usually reads low, and it failed its check on films. For about 55 bulk oxide glasses at room temperature, it gave a median 0.8 of the measured value, and 0.65 to 1.1 for eight in ten. About a quarter of those were measured as diffusivities, which we multiplied by our own heat capacities. For 19 oxide and nitride films the median was 0.8 too, but that range was 0.5 to 1.6, and it predicted the changes between one laboratory's films no better than assuming none. In–Zn and In–Ga–Zn oxides read 0.45 to 0.75, and no oxide of Hf or Zr could be checked. Other temperatures are nearly unchecked, and the cold values can be much lower still, as Si₃N₄'s was at 100 K.", "at_300_k_w_per_m_k": 1.1, "along_x_y_and_z_at_300_k_w_per_m_k": [1.04, 1.17, 1.09], "by_temperature_w_per_m_k": {"100 K": 0.497, "150 K": 0.73, "200 K": 0.895, "250 K": 1.01, "300 K": 1.1, "400 K": 1.21, "500 K": 1.28, "600 K": 1.32}}, "dielectric_response": {"method": "Perturbation theory in r²SCAN+rVV10 by our DFT code, on a shifted 2×2×2 mesh, with the ions' part from the harmonic modes at Γ. One soft mode can dominate that part in a cell.", "known_error": "These weren't themselves checked against measurements. In 356 oxide cells both constants were a median 2% above those of a method in VASP, whose static constant erred by about 25% against measured oxides. That one was 1.6 to 1.8 times too high for five of nine films with much La or Zr, and only 0.4 to 0.6 of the four highest measured constants, those of Nb₂O₅, SrTa₂O₆, LaLuO₃ and a bismuth borate.", "electronic_dielectric_constant": 2.52, "static_dielectric_constant": 6.89, "mean_born_charges_e": {"Al": 2.7, "Mg": 2.06, "O": -1.7, "P": 3.48, "Si": 3.11}}, "run_times": ["r²SCAN+rVV10 relaxation, perturbation theory with a field and Allen–Feldman sums in our DFT code (102 atoms): 398 s on 16 vCPUs (AMD EPYC)."]}